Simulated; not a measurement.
{"formula": "Mg2AgAu", "space_group": "Fm-3m", "property": "Bader charges", "method": {"name": "r²SCAN, with Bader's analysis of the density", "program": "our DFT code", "known_error": "In our tests on over 100 crystals, our DFT code's and VASP's mean charges of an element differed by 0.01 e in the median, and by about 0.3 e at most, in perchlorates, where our DFT code's match a calculation with all the electrons."}, "notes": ["A Bader charge is not an oxidation state: in a salt it's usually smaller, and in an alloy it also counts how the atoms share the space.", "Our own script averages the atoms' charges, and gives any maximum of the density on a bond between two like atoms of a non-metal or metalloid to those atoms.", "Electrons between the atoms, as in an electride, count as an atom's unless the density has a maximum there.", "The values leave out spin–orbit coupling."], "structure": {"cell": {"a": 6.561}, "sites": [["Mg", "8c", 0.25, 0.25, 0.25], ["Ag", "4a", 0, 0, 0], ["Au", "4b", 0.5, 0.5, 0.5]], "relaxed_in": "r²SCAN", "starting_structure": "a calculated one from the Open Quantum Materials Database"}, "values": {"mean_charges_e": {"Mg": 1.59, "Ag": -1.09, "Au": -2.09}, "mean_basin_volumes_Å3": {"Mg": 5.9, "Ag": 25.9, "Au": 32.9}}, "ground_state": {"method": "r²SCAN", "program": "our DFT code", "energy_above_hull_meV_per_atom": 0, "magnetic_order": "none"}, "run_times": {"this_property": ["Our DFT code, r²SCAN single point with Bader charges (4 atoms, 14×14×14 k-mesh): 9 s on 4 vCPUs (AMD EPYC)."]}}